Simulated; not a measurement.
{"formula": "GaAlN2", "space_group": "P3m1", "property": "point defect", "of": {"defect": "N on Ga's site"}, "method": {"name": "DD-RSH-CAM supercell at one k-point, with the atoms held where r²SCAN left them after a search in PBEsol, and corrected for its size", "program": "VASP 6.6.1, with our DFT code for the band gap and the permittivities, and pydefect 0.10.1 for the correction", "known_error": "This sort of defect wasn't checked systematically, but donors' levels deeper than 0.1 eV were 0.4 eV from measured ones on average, and anion vacancies' 0.2 eV."}, "notes": ["Charges from +2 to −2 were calculated, in a supercell of 64 atoms whose images lie 9.8 Å apart. There, at one mean-value k-point, away from Γ, VASP relaxed 17 defect structures with PBEsol, and then, with r²SCAN, the best at each charge that the defect held. A relaxation stops, often at its first step in the second functional, once it is predicted to gain under 4 meV more in the first or 8 meV in the second, and that gain is counted. One that runs out of steps may have up to 50 meV left. The size correction (after Kumagai and Oba) uses a static permittivity of 8.6 to 9.7 by axis.", "Only the nearest neighbours are listed, so longer bonds may be left out.", "The remaining notes are on the crystal's structure and ground state.", "The gap in r²SCAN is typically 20 to 30% too narrow, by our tests."], "caution": "Some of these results are doubtful; see the notes after them.", "values": {"host_band_gap_eV": 4.87, "stable_charges": null, "transition_levels": [{"charges": "+2/+1", "above_valence_band_eV": 1.23, "below_conduction_band_eV": 3.64}, {"charges": "+1/0", "above_valence_band_eV": 2.49, "below_conduction_band_eV": 2.39}, {"charges": "0/-1", "above_valence_band_eV": null, "below_conduction_band_eV": null}, {"charges": "-1/-2", "above_valence_band_eV": null, "below_conduction_band_eV": null}]}, "structure": {"cell": {"a": 3.143, "c": 5.093}, "sites": [["Ga", "1a", 0, 0, 0], ["Al", "1b", "1/3", "2/3", 0.498], ["N", "1a", 0, 0, 0.3851], ["N", "1b", "1/3", "2/3", 0.8698]], "relaxed_in": "r²SCAN", "starting_structure": "a calculated one from the Materials Project"}, "ground_state": {"method": "r²SCAN", "program": "our DFT code", "energy_above_hull_meV_per_atom": 8, "magnetic_order": "none"}, "notes_on_the_results": {"notes": ["VASP then ran DD-RSH-CAM on five of the defect's structures and on the perfect cell, with the atoms held. Those are the states that were stable in r²SCAN or might become so, and the hybrid hasn't tested any other charge. The valence-band top is the perfect cell's highest level, moved by r²SCAN's step from its k-point to the true top, and the gap of 4.9 eV is DD-RSH-CAM's by our DFT code. DD-RSH-CAM's share of exact exchange falls from 100% at short range to 21% at long range, which is the inverse of the crystal's electronic permittivity, and is half way between at 0.3 Å.", "The study in r²SCAN has these doubts. A separate search, for the crystal's doping limits, found this defect lower, with a formation energy at the valence-band top of 18.90 eV at a charge of −3 and 23.82 eV at −4. So which charges are stable isn't settled, nor is any level or energy that this undercuts. The hybrid ran only on its structures, so a level beside a charge of −1, −2, −3 and −4 isn't settled here either.", "As the Fermi level rises through the gap, the defect's charge seems to go from +2 to +1, then 0, then −1, then −2. (+2/+1) lies 1.23 eV above the valence-band top and 3.64 eV below the conduction-band bottom. (+1/0) lies 2.49 eV above the valence-band top and 2.39 eV below the conduction-band bottom. (0/−1) isn't settled, and came out 3.24 eV above the valence-band top and 1.63 eV below the conduction-band bottom. (−1/−2) isn't settled, and came out 4.67 eV above the valence-band top and 0.21 eV below the conduction-band bottom.", "Counting from the valence-band top, the study from r²SCAN's energies, in HSE06's gap of 4.2 eV, has (+2/+1) at 0.72 eV; (+1/0) at 2.10 eV; (0/−1) at 2.77 eV; (−1/−2) at 4.02 eV. That puts (+2/+1) 3.49 eV, (+1/0) 2.11 eV, (0/−1) 1.45 eV and (−1/−2) 0.19 eV below HSE06's conduction-band bottom. Not all of that study's levels are settled.", "At a charge of +2, it has 4 N at 1.52 to 1.62 Å, where Ga had 4 N at 1.93 to 1.96 Å. At a charge of +1, with one unpaired electron and 81% of the atoms' spin on two N, it has 3 N at 1.46 to 1.49 Å, where Ga had 4 N at 1.93 to 1.96 Å (of which 1 N is now 2.45 Å away), and lies 0.3 Å off the site. At a charge of 0, it has 3 N at 1.53 Å, where Ga had 4 N at 1.93 to 1.96 Å (of which 1 N is now 2.70 Å away), and lies 0.3 Å off the site. At a charge of −1, with one unpaired electron and 74% of the atoms' spin on one N, it has 2 N at 1.46 Å, where Ga had 4 N at 1.93 to 1.96 Å (of which 2 N are now 2.59 to 2.89 Å away), and lies 0.9 Å off the site. At a charge of −2, it has 2 N at 1.57 Å, where Ga had 4 N at 1.93 to 1.96 Å (of which 2 N are now 2.63 to 2.94 Å away), and lies 0.9 Å off the site.", "That near the conduction-band bottom, and at so high a charge, (−1/−2) may not lie in the gap at all, given the error of the correction for the cell's size."]}, "run_times": {"this_property": ["Our DFT code, r²SCAN DFPT permittivity and Born charges with their ground state (4 atoms, 243 k-points, further k-points of its own for the field's response): 9 s on 4 vCPUs (Intel Xeon 6975P-C).", "Our DFT code, RPA@r²SCAN dielectric matrix at one q-point with its ground state (4 atoms, 18 k-points, 391 empty bands, 150 eV screening cutoff): 3 s on 4 vCPUs (AMD EPYC).", "Our DFT code, DD-RSH-CAM single point (4 atoms, 144 k-points): 6 s on 16 vCPUs (Intel Xeon).", "Our DFT code, r²SCAN single point (4 atoms, 243 k-points): 3 s on 4 vCPUs (AMD EPYC 9R45).", "Our DFT code, HSE06 single point (4 atoms, 144 k-points): 5 s on 16 vCPUs (AMD EPYC).", "Our DFT code, r²SCAN single point with band energies (4 atoms, 450 k-points, bands at 4 k-points): 4 s on 4 vCPUs (AMD EPYC).", "Our DFT code, r²SCAN DFPT Γ-point phonons, permittivity and Born charges with their ground state (4 atoms, 243 k-points, further k-points of its own for the field's response): 25 s on 4 vCPUs (Intel Xeon Platinum 8259CL).", "pydefect, finite-size charge corrections, 20 runs: 2 to 3 s each on 4 vCPUs, summing to 43 s.", "Its runs, timed or not, include those on the perfect crystal, and the semilocal search for the defect's structures."]}}